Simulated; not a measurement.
{"property": "binding of a point defect to a dislocation", "host": "Ge", "host_structure": "diamond-cubic", "dislocation": "90° Shockley partial", "burgers_vector": "1/6⟨112⟩, 2.32 Å long", "line": "⟨110⟩", "glide_plane": "{111}", "form": "glide set, with the single-period reconstruction, which in r²SCAN lies 0.05 eV/Å above the lowest form found", "defect": "Sn in place of Ge", "series": ["Substitutes for Ge, and its vacancy, at the 90° Shockley partial (single period) in Ge, by defect", "Sn in place of Ge at the dislocations of Ge, by dislocation", "Substitutional Sn at the 90° Shockley partial (single period) in diamond-cubic elements, by host"], "definition": "The defect's energy in the perfect crystal less that at its best place found at the core, each over the same cell without it, so that a positive value means attraction. The defect is defined by the atoms added and removed, and may take any shape. The main value has the Fermi level at the middle of each method's own gap, and on each side the charge that HSE06 makes stable there, among those found. The cores' own bands keep their filling.", "cell": "A periodic cell of 576 atoms, 16.1 Å long along the line, has two straight dislocations of opposite sign, joined by a ribbon of intrinsic stacking fault. Each lies 20 Å from the nearest other, and the cell was strained to cancel its mean stress, except along the line. One dislocation takes the defect.", "method": "Plane-wave PAW DFT in our DFT code, at 0 K, with no vibrations or spin–orbit coupling. Every run has a cutoff of 330 eV (the middle of its fade, and below the program's default for many elements), with our DFT code's larger frozen core for Ge, and Gaussian smearing of 0.01 eV. r²SCAN relaxed the structures, at its own lattice. The values in HSE06 and a dielectric-dependent r²SCAN hybrid (5.6% exact exchange, which is 1/ε∞ in r²SCAN) are single points on those. Each supercell's energy follows our DFT code's search for lower electronic states, magnetic ones included. The reference is a perfect supercell of 576 atoms with the same length along the line. Forces are under 0.02 eV/Å, at the k-point (¼, ¼, ¼). Charged cells have Kumagai and Oba's correction, with r²SCAN's static permittivity (a mean of 17.7), and the two cells are aligned by the potential at the atoms farthest from the cores. A charge counts only where our own test finds its carriers bound to the defect, and not spread through the cell or along a core. A carrier that only a hybrid's own relaxation would trap is missed.", "search": "At the core the learned potential PET-MAD made 66 relaxations, from unlike sites and from random leaps. At each charge of the main search another learned potential relaxed 46 starts. DFT relaxed 12 structures: the lowest of those and some sites picked for their strain or bonding, and at other charges its own lowest and some with a bond opened. The perfect crystal was searched likewise, with 3 in DFT.", "known_errors": "This kind of calculation missed its small check against measurements. In Si, r²SCAN binds neutral O 44% and neutral B 90% more strongly than measured, and neutral Au 53% more weakly, though measurements average over sites. A weaker check of sites, mostly against images of nitride alloys, passed with 9 of 10: in eight cases in GaN, AlN and diamond (four from one experiment) r²SCAN puts the solute on the observed side of the core, as its size alone would, and in GaN it picks the dislocation that gathers more Al, but not the one that gathers more Mg. Binding energies in other hosts, and the charge levels, are unchecked. In 15 repeats, a cell with 1.8 times the atoms changed r²SCAN's binding by 0.025 eV (3%) on average, and by up to 0.08 eV (20%) for a charged dopant in GaAs. In 5, a longer line changed it by 0.016 eV (1%) on average. In 29 random cases, two searches from different seeds, one twice as wide and neither with exchanges of atoms, gave main values within 0.05 eV in 25. For a vacancy and an interstitial in SiC they differed by 0.6 and 0.7 eV (19 and 66%). In 6 cases the energy at some charge differed by over 0.1 eV, so the other charges and the levels are less sure. On 67 bindings in 14 semiconductors, r²SCAN in VASP differed by 0.024 eV (2%) on average, and at most by 0.18 eV (43%), for Cu in InP. That leaves out five in which VASP ended in another spin state, and those in which it gave no value. In 58 tests of r²SCAN, PBEsol and RPBE on small cells, these settings gave forces within 0.5% of those at 600 eV with the default cores.", "doubts": ["Some of these results are doubtful; see the notes after them."], "charge": {"at_the_core": 0, "in_the_perfect_crystal": 0}, "binding_energy_eV": {"r²SCAN": 0.35, "HSE06": 0.35, "dielectric-dependent r²SCAN hybrid": 0.36}, "agreement": "All find attraction. They span 0.01 eV, or 3% of their mean size.", "by_charge": {"+2": {"r²SCAN at the core": "leaves holes in a band", "r²SCAN in the perfect crystal": "leaves holes in a band"}, "0": {"r²SCAN at the core": "4 Ge at 2.61–2.68 Å, 0.0 μB", "r²SCAN in the perfect crystal": "4 Ge at 2.59 Å, 0.0 μB", "binding_eV": {"r²SCAN": 0.35, "HSE06": 0.35}}, "−2": {"r²SCAN at the core": "leaves electrons in a band", "r²SCAN in the perfect crystal": "leaves electrons in a band"}}, "charge_levels": {"about": "Transitions between the charges that count, in eV above the perfect crystal's valence edge, so with no shallow, hydrogen-like ones. HSE06 has only the charges that r²SCAN makes stable in or near its gap, at the core or in the crystal. The core's are given only within the window in which the clean core stays neutral, as judged by the clean array's bands and by opening a bond to trap two carriers.", "r²SCAN": {"crystal's_gap": 0.34, "in_the_perfect_crystal": "none found", "window": [0.02, 0.25], "at_the_core": "none found", "binding_eV_with_the_Fermi_level_at_the_window's_ends": [0.35, 0.35]}, "HSE06": {"crystal's_gap": 0.77, "in_the_perfect_crystal": "none found", "window": [0.04, 0.61], "at_the_core": "none found", "binding_eV_with_the_Fermi_level_at_the_window's_ends": [0.35, 0.35]}}, "by_place": {"about": "r²SCAN's binding at each unlike place that it relaxed, with the charge 0 there and in the perfect crystal.", "columns": ["x from the core's middle (Å)", "y", "the clean site's volume (% over the crystal's)", "nearest atoms", "binding (eV)"], "rows": [[0.7, 3.4, 7.0, "4 Ge at 2.61–2.68 Å", 0.35], [-1.7, 2.7, 6.2, "4 Ge at 2.61–2.68 Å", 0.25], [2.0, 2.7, 5.3, "4 Ge at 2.61–2.66 Å", 0.22], [-2.1, 0.2, 1.7, "4 Ge at 2.56–2.66 Å", 0.15], [10.1, 9.4, 0.1, "4 Ge at 2.59–2.60 Å", 0.0, "between the dislocations"], [-0.4, -4.0, -6.1, "4 Ge at 2.54–2.58 Å", -0.29]]}, "structures_in_r²SCAN": {"about": "Of the main states. Atoms are given in Å from the guest, with z along the line, and at the core y normal to {111}. The crystal's nearest neighbours are 2.46 Å apart. A Löwdin charge depends on its basis, and suits only a comparison of the two places.", "clean_core": {"period_ang": 4.02, "in_8.03_ang_of_line": {"rings_of_3_4_5_or_7_atoms": {"5": 2, "7": 6}, "atoms_without_their_four_usual_neighbours": {}}, "shortest_and_longest_bonds_ang": {"Ge–Ge": [2.4, 2.56]}, "least_and_greatest_bond_angle_deg": [96, 134]}, "at_the_core": {"ang_from_the_core's_middle": 3.5, "side": "away from the extra half-plane (stretched)", "clean_site's_Voronoi_volume_percent_over_the_crystal's": 7.0, "clean_site's_neighbours": {"Ge": 4}, "electron's_potential_energy_at_the_clean_site_over_the_far_atoms'_eV": -0.15, "nearest_atoms": "4 Ge at 2.61–2.68 Å", "ang_off_its_site": 0.03, "host_atoms_that_moved_over_0.3_bonds": 0, "Lowdin_charge_e": 0.25, "moment_added_to_the_cell_muB": 0.0, "atoms": ["Sn 0.00 0.00 0.00", "Ge 1.38 -0.77 -2.08", "Ge 0.00 2.66 -0.03", "Ge 1.38 -0.77 2.14", "Ge -2.56 -0.78 -0.21", "Ge 1.73 -3.20 -1.63", "Ge 0.03 0.02 4.03", "Ge 0.03 0.02 -4.05", "Ge -3.63 0.13 1.83", "Ge -1.18 3.45 1.98", "Ge 3.66 0.17 -2.01", "Ge -1.18 3.45 -2.06", "Ge 2.35 3.48 -0.03", "Ge 3.66 0.17 2.05", "Ge 0.66 -4.13 0.46", "Ge -3.63 0.13 -2.22", "Ge -2.83 -3.22 -0.53", "Ge 1.73 -3.21 2.43"]}, "in_the_perfect_crystal": {"nearest_atoms": "4 Ge at 2.59 Å", "ang_off_its_site": 0.0, "host_atoms_that_moved_over_0.3_bonds": 0, "Lowdin_charge_e": 0.26, "moment_added_to_the_cell_muB": 0.0, "relaxation_volume_from_the_cell's_pressure_ang3": 11.0, "atoms": ["Sn 0.00 0.00 0.00", "Ge 1.22 -0.87 2.11", "Ge 1.22 -0.87 -2.11", "Ge 0.00 2.59 0.00", "Ge -2.45 -0.87 0.00", "Ge 0.00 0.00 4.05", "Ge 0.00 0.00 -4.05", "Ge -3.51 0.00 2.02", "Ge -3.51 0.00 -2.02", "Ge -2.34 -3.31 0.00", "Ge 3.51 0.00 2.03", "Ge -1.17 3.31 2.02", "Ge 3.51 0.00 -2.03", "Ge 2.34 3.31 0.00", "Ge 1.17 -3.31 2.03", "Ge 1.17 -3.31 -2.03", "Ge -1.17 3.31 -2.02"]}}, "notes_on_the_results": {"doubts": ["Our DFT code warned of gap_may_close in HSE06 and the dielectric-dependent r²SCAN hybrid."]}, "run_times": ["r²SCAN relaxation of the host alone in the dipole's cell, with a search for lower electronic states, in our DFT code (576 atoms): 386 s on 32 vCPUs (AMD EPYC).", "a search of a defect's sites and shapes, with the learned potential PET-MAD, 2 runs (576 atoms): 170 to 189 s each on 16 vCPUs (AMD EPYC).", "r²SCAN relaxation of the defect in the dipole's cell, with a search for lower electronic states, in our DFT code, 12 runs (576 atoms): 384 to 1,746 s each on 32 vCPUs (AMD EPYC).", "relaxations with a learned potential, and not DFT, 6 runs (576 atoms): 3 to 13 s each on one shared H100.", "HSE06 single point of the defect in the dipole's cell, with a search for lower electronic states, in our DFT code (576 atoms): 49 s on one H100.", "HSE06 single point of the host alone in the dipole's cell, with a search for lower electronic states, in our DFT code (576 atoms): 48 s on one H200.", "r²SCAN relaxation of carriers that the clean core traps, in the dipole's cell, with a search for lower electronic states, in our DFT code, 2 runs (576 atoms): 402 to 1,248 s each on 32 vCPUs (AMD EPYC).", "dielectric-dependent r²SCAN hybrid single point of the defect in the dipole's cell, with a search for lower electronic states, in our DFT code (576 atoms): 62 s on one H200.", "dielectric-dependent r²SCAN hybrid single point of the host alone in the dipole's cell, with a search for lower electronic states, in our DFT code (576 atoms): 57 s on one H200.", "r²SCAN relaxation of the host alone in the perfect supercell, with a search for lower electronic states, in our DFT code (576 atoms): 359 s on 32 vCPUs (AMD EPYC).", "r²SCAN relaxation of the defect in the perfect supercell, with a search for lower electronic states, in our DFT code, 3 runs (576 atoms): 405 to 444 s each on 32 vCPUs (AMD EPYC).", "HSE06 single point of the defect in the perfect supercell, with a search for lower electronic states, in our DFT code (576 atoms): 46 s on one H200.", "HSE06 single point of the host alone in the perfect supercell, with a search for lower electronic states, in our DFT code (576 atoms): 46 s on one H200.", "dielectric-dependent r²SCAN hybrid single point of the defect in the perfect supercell, with a search for lower electronic states, in our DFT code (576 atoms): 63 s on one H200.", "dielectric-dependent r²SCAN hybrid single point of the host alone in the perfect supercell, with a search for lower electronic states, in our DFT code (576 atoms): 62 s on one H200."]}